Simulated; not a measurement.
{"formula": "Nb2Fe2BiSb", "space_group": "Pm", "property": "spin–orbit splittings at the band edges", "method": {"name": "r²SCAN with spin–orbit coupling", "program": "dft", "known_error": "In our tests on 11 semiconductors with no atom heavier than tellurium, r²SCAN's split-off energies were typically 5% under the measured ones (in Carrier and Wei, arXiv:cond-mat/0403409), while its gaps are usually too narrow, and its spin splittings have had only one test against measurement (Sakano et al., arXiv:1205.3005)."}, "notes": ["The bands, and so the gap, were made self-consistent with spin–orbit coupling, with no atom moved.", "Coordinates of k are in the reciprocal axes of the conventional cell.", "The remaining notes are on the crystal's structure and ground state.", "r²SCAN puts the magnetic metals Cr, Fe and Co too low in energy beside many of their compounds, so one that has been made can seem unstable, most of all where that element is among its competing phases."], "caution": "Some of these results are doubtful; see the notes after them.", "values": {"r²SCAN_gap_without_the_coupling_eV": 0.77, "r²SCAN_gap_with_the_coupling_eV": 0.76, "valence_top_at": "zone-boundary point k = (0.5, 0, −0.5)", "conduction_bottom_at": "zone-boundary point k = (0, 0.5, 0)", "valence_spin_splitting_meV": 0, "valence_spin_splitting_coefficient_α_eV_Å": "under 0.05", "conduction_spin_splitting_meV": 0, "conduction_spin_splitting_coefficient_α_eV_Å": "under 0.05"}, "structure": {"cell": {"a": 10.367, "b": 4.228, "c": 10.384, "beta": 109.52}, "sites": [["Nb", "1a", 0, 0, 0], ["Nb", "1a", 0.2452, 0, 0.7509], ["Nb", "1a", 0.4967, 0, 0.5037], ["Nb", "1a", 0.7462, 0, 0.2579], ["Nb", "1b", 0.1218, 0.5, 0.384], ["Nb", "1b", 0.3713, 0.5, 0.1277], ["Nb", "1b", 0.6201, 0.5, 0.876], ["Nb", "1b", 0.8742, 0.5, 0.6261], ["Fe", "1a", 0.0009, 0, 0.7515], ["Fe", "1a", 0.2442, 0, 0.5066], ["Fe", "1a", 0.5013, 0, 0.2576], ["Fe", "1a", 0.7464, 0, 0.0021], ["Fe", "1b", 0.124, 0.5, 0.1226], ["Fe", "1b", 0.3686, 0.5, 0.8741], ["Fe", "1b", 0.6169, 0.5, 0.624], ["Fe", "1b", 0.8726, 0.5, 0.3848], ["Bi", "1a", 0.2465, 0, 0.2547], ["Bi", "1a", 0.4966, 0, 0.0032], ["Bi", "1a", 0.7477, 0, 0.752], ["Bi", "1b", 0.8732, 0.5, 0.1294], ["Sb", "1a", 0.9965, 0, 0.5037], ["Sb", "1b", 0.1227, 0.5, 0.876], ["Sb", "1b", 0.3714, 0.5, 0.6283], ["Sb", "1b", 0.6211, 0.5, 0.3794]], "relaxed_in": "r²SCAN", "starting_structure": "a calculated one from the Open Quantum Materials Database"}, "ground_state": {"method": "r²SCAN", "program": "dft", "energy_above_hull_meV_per_atom": 141, "magnetic_order": "none"}, "notes_on_the_results": {"notes": ["In so narrow a gap the coupling may have inverted the bands, which this calculation doesn't check.", "Without the coupling, neither edge is a threefold level that lies clear of the other bands, so no split-off energy is given.", "Spins at the valence edge: the band's two branches lie within 1 meV of each other. Near the zone-boundary point k = (0.5, 0, −0.5) they have no splitting that is linear in k, or one with a coefficient under 0.05 eV Å. The fit gives about 0.017, which is too small to be resolved here.", "Spins at the conduction edge: the band's two branches lie within 1 meV of each other. Near the zone-boundary point k = (0, 0.5, 0) they have no splitting that is linear in k, or one with a coefficient under 0.05 eV Å. The fit gives about 0.015, which is too small to be resolved here.", "The remaining notes are on the crystal's structure and ground state.", "Without spin–orbit coupling, a narrow gap in r²SCAN of a compound of Sb, Te, Hg or Tl can be too wide as well as too narrow."]}, "run_times": {"this_property": ["r²SCAN+SOC single point with band energies (24 atoms, 40 k-points, with a search for the band edges over many further k-points): 7.9 min on 16 vCPUs (Intel Xeon)."]}}